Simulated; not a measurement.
{"formula": "La3O2Se2", "space_group": "C2/m", "property": "Bader charges", "method": {"name": "r²SCAN, with Bader's analysis of the density", "program": "our DFT code", "known_error": "In our tests on over 100 crystals, our DFT code's and VASP's mean charges of an element differed by 0.01 e in the median, and by about 0.3 e at most, in perchlorates, where our DFT code's match a calculation with all the electrons."}, "notes": ["Sites are numbered by element in the order of the structure's list, and are given only where an element's atoms differ by 0.05 e or more.", "A Bader charge is not an oxidation state: in a salt it's usually smaller, and in an alloy it also counts how the atoms share the space.", "Our own script averages the atoms' charges, and gives any maximum of the density on a bond between two like atoms of a non-metal or metalloid to those atoms.", "Electrons between the atoms, as in an electride, count as an atom's unless the density has a maximum there."], "caution": "The crystal's structure or ground state is in some doubt; see the notes after the results.", "values": {"mean_charges_e": {"La": 1.84, "O": -1.38, "Se": -1.38}, "charges_of_unlike_sites_e": {"La1": 1.6, "La2": 1.92, "La3": 1.99, "Se1": -1.36, "Se2": -1.41}, "mean_basin_volumes_Å3": {"La": 21.8, "O": 14.7, "Se": 33.5}}, "structure": {"cell": {"a": 15.755, "b": 4.053, "c": 11.921, "beta": 121.74}, "sites": [["La", "4i", 0.0941, 0, 0.1686], ["La", "4i", 0.1326, 0, 0.7831], ["La", "4i", 0.401, 0, 0.5415], ["O", "4i", 0.0433, 0, 0.3211], ["O", "4i", 0.4226, 0, 0.3538], ["Se", "4i", 0.2568, 0, 0.6502], ["Se", "4i", 0.3931, 0, 0.0304]], "relaxed_in": "r²SCAN", "starting_structure": "a calculated one from the Alexandria database"}, "ground_state": {"method": "r²SCAN", "program": "our DFT code", "energy_above_hull_meV_per_atom": 88, "magnetic_order": "ferromagnetic", "kind_of_order_is_decided_in_this_method": false}, "notes_on_the_results": {"notes": ["The remaining notes are on the crystal's structure and ground state.", "The magnetic order is undecided, since a rougher run with opposed spins, which are slight within the atomic spheres, ended near or below parallel spins and wasn't followed up. DFT often gives a metal weak moments that the real one lacks, so this one's may not be real."]}, "run_times": {"this_property": ["Our DFT code, r²SCAN single point with Bader charges (14 atoms, 288 k-points, spin-polarised): 2.1 min on 16 vCPUs (Intel Xeon)."]}}